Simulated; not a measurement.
{"material": "amorphous Ti₀.₆Si₀.₄O₂ on Si", "family": "amorphous insulators on silicon, germanium and other cubic channels", "design": {"channel": "Si", "host": "Ti", "guest": "Si", "share": 0.4, "nitrogen": 0}, "what": "one periodic stack of amorphous Ti₀.₆Si₀.₄O₂ and Si(001), with two interfaces", "formula": "Ti24O96Si104", "method": "A stack is periodic, with two abrupt interfaces on Si(001), and has no native oxide, interlayer, hydrogen or fixed charge. The insulator has just enough extra anions to take the electrons of the faces' cut bonds. The insulator was melted and quenched between the faces by the learned potential PET-MAD, with every mass set to 25 u, under restraints that keep the channel whole, its back bonds free of anions, the anions apart and the film unpolarised. Then r²SCAN relaxed it for up to about eight steps at one k-point, with the channel's inner planes held, and lined up the two sides by the potentials at their atoms. The insulator's edges are medians over 6 cells of the glass alone, which PET-MAD quenched and r²SCAN relaxed. They are from PBE0 with 1/ε∞ of exact exchange, in one snapshot of PET-MAD's zero-point and 300 K vibrations. The channel's edges are HSE06's at r²SCAN's lattice, with the valence edge raised as spin–orbit coupling raises r²SCAN's. The code is our DFT code, but for the channel's lattice and spin–orbit shift and the glass's ε∞, which are VASP's.", "check_against_measurements": {"summary": "This method failed its check, against internal photoemission from one group on 12 channels and photoemission from seven groups on silicon. Between channels, a change in the insulator's conduction edge over the channel's valence edge was 0.68 eV off (root mean square), where 0.5 was allowed and predicting no change gives 0.70. A change of insulator was 0.69 eV off for electrons, against 0.64, and 0.87 for holes, against 0.92. Without silica, both were about twice as far off as predicting no change. Against internal photoemission, the conduction edges of insulators other than silica lay 0.5 eV too low on silicon, on average, and 0.5 eV too high on germanium. Barriers for holes were 0.7 eV too high on average, and Al₂O₃'s and HfO₂'s on silicon 0.9 to 2.3 eV too high. Nine of the alloy channels weren't compared, SiGe among them. The channel's gap, which the barrier for electrons subtracts, is unchecked, as are the density, the permittivity and the bonds.", "properties": {}}, "caveats": ["The potential feels no long-range field, and it sets where the ions near the interface end up, and so the interface's dipole. Melting eight pairs again in r²SCAN moved their mean barriers by up to 0.7 eV, and the standard errors leave that out.", "A stack has a gap if r²SCAN gives it over 0.3 eV at its one k-point. The others are averaged in, and the mean is unsound if they are the majority.", "By our own rule, a cell is partly crystallised if its cations' strongest Bragg peak is over half a perfect crystal's. Glassy ones have 0.15 to 0.4 of it, and some lie between.", "The hybrid's gaps of these glasses can miss those of real films by about 2 eV either way. Silica's is 9.9 eV against a measured 8.9 (Afanas'ev and Stesmans, 2000)."], "against_photoemission": "This very pair wasn't compared. In the check's TiO₂ on Si, the barrier for holes is 1.13 eV above one group's measured value. This design may miss by another amount.", "this_stack": {"electron_barrier_ev": 0.749, "hole_barrier_ev": 4.253, "r2scan_gap_at_one_k_point_ev": 0.365}, "mean_of_all_stacks": {"electron_barrier_ev": 0.97, "hole_barrier_ev": 4.032, "percent_with_a_gap": 70.0}, "partly_crystallised": false, "strongest_bragg_peak_of_the_cations": 0.233, "mean_atom_of_the_channel_faces": {"bonds_to_insulator_anions": 1.938, "bonds_to_insulator_cations": 0.0, "bonds_along_the_face": 0.0, "share_with_under_four_bonds": 0.062}, "largest_force_left_ev_angstrom": 0.111, "quench_ps": 13.8, "structure_from_learned_potential": {"lattice_angstrom": [[10.88, 0.0, 0.0], [0.0, 10.88, 0.0], [0.0, 0.0, 32.521]], "sites_fractional": [["Si", 0.0239, 0.044, 0.419], ["Si", 0.2528, 0.2245, 0.4182], ["Si", 0.9709, 0.483, 0.421], ["Si", 0.2694, 0.76, 0.4261], ["Si", 0.4665, 0.9741, 0.4158], ["Si", 0.7561, 0.287, 0.419], ["Si", 0.5197, 0.5314, 0.4133], ["Si", 0.728, 0.7305, 0.4158], ["Si", 0.1296, 0.377, 0.3822], ["Si", 0.37, 0.1143, 0.3714], ["Si", 0.122, 0.8738, 0.3832], ["Si", 0.3704, 0.635, 0.3758], ["Si", 0.6222, 0.3829, 0.3732], ["Si", 0.8705, 0.1377, 0.3784], ["Si", 0.6212, 0.8761, 0.3766], ["Si", 0.8734, 0.6231, 0.376], ["Si", 0.0031, 0.2558, 0.3362], ["Si", 0.2401, 0.9905, 0.334], ["Si", 0.0013, 0.7522, 0.337], ["Si", 0.2483, 0.5002, 0.3366], ["Si", 0.4989, 0.2481, 0.3343], ["Si", 0.7508, 0.0032, 0.3364], ["Si", 0.4998, 0.7522, 0.3337], ["Si", 0.7511, 0.5023, 0.3327], ["Si", 0.125, 0.125, 0.2927], ["Si", 0.375, 0.375, 0.2927], ["Si", 0.125, 0.625, 0.2927], ["Si", 0.375, 0.875, 0.2927], ["Si", 0.625, 0.125, 0.2927], ["Si", 0.875, 0.375, 0.2927], ["Si", 0.625, 0.625, 0.2927], ["Si", 0.875, 0.875, 0.2927], ["Si", 0.0, 0.0, 0.2509], ["Si", 0.25, 0.25, 0.2509], ["Si", 0.0, 0.5, 0.2509], ["Si", 0.25, 0.75, 0.2509], ["Si", 0.5, 0.0, 0.2509], ["Si", 0.75, 0.25, 0.2509], ["Si", 0.5, 0.5, 0.2509], ["Si", 0.75, 0.75, 0.2509], ["Si", 0.125, 0.375, 0.2091], ["Si", 0.375, 0.125, 0.2091], ["Si", 0.125, 0.875, 0.2091], ["Si", 0.375, 0.625, 0.2091], ["Si", 0.625, 0.375, 0.2091], ["Si", 0.875, 0.125, 0.2091], ["Si", 0.625, 0.875, 0.2091], ["Si", 0.875, 0.625, 0.2091], ["Si", 0.0, 0.25, 0.1673], ["Si", 0.25, 0.0, 0.1673], ["Si", 0.0, 0.75, 0.1673], ["Si", 0.25, 0.5, 0.1673], ["Si", 0.5, 0.25, 0.1673], ["Si", 0.75, 0.0, 0.1673], ["Si", 0.5, 0.75, 0.1673], ["Si", 0.75, 0.5, 0.1673], ["Si", 0.125, 0.125, 0.1255], ["Si", 0.375, 0.375, 0.1255], ["Si", 0.125, 0.625, 0.1255], ["Si", 0.375, 0.875, 0.1255], ["Si", 0.625, 0.125, 0.1255], ["Si", 0.875, 0.375, 0.1255], ["Si", 0.625, 0.625, 0.1255], ["Si", 0.875, 0.875, 0.1255], ["Si", 0.0007, 0.9972, 0.084], ["Si", 0.2512, 0.2521, 0.083], ["Si", 0.9972, 0.5, 0.0847], ["Si", 0.252, 0.7512, 0.0827], ["Si", 0.5038, 0.9952, 0.0821], ["Si", 0.7521, 0.2495, 0.0846], ["Si", 0.4941, 0.5011, 0.0842], ["Si", 0.7496, 0.755, 0.0839], ["Si", 0.121, 0.3777, 0.043], ["Si", 0.3727, 0.12, 0.0411], ["Si", 0.1264, 0.8765, 0.0409], ["Si", 0.3777, 0.6274, 0.0405], ["Si", 0.6263, 0.3798, 0.0446], ["Si", 0.8762, 0.1243, 0.0437], ["Si", 0.6295, 0.873, 0.0384], ["Si", 0.8758, 0.6296, 0.044], ["Si", 0.0159, 0.231, 0.0025], ["Si", 0.2252, 0.0234, 0.9983], ["Si", 0.0183, 0.7306, 0.0012], ["Si", 0.2242, 0.5232, 0.0027], ["Si", 0.5383, 0.216, 0.0106], ["Si", 0.744, 0.0201, 0.9988], ["Si", 0.5196, 0.7302, 0.9961], ["Si", 0.7293, 0.5266, 0.0046], ["Ti", 0.7644, 0.5592, 0.5708], ["Ti", 0.9483, 0.6497, 0.6541], ["Si", 0.0039, 0.714, 0.8108], ["O", 0.5915, 0.2026, 0.8547], ["Ti", 0.1089, 0.4102, 0.6614], ["O", 0.2474, 0.8656, 0.5829], ["O", 0.4693, 0.0359, 0.5853], ["O", 0.124, 0.2617, 0.6935], ["O", 0.3714, 0.6027, 0.6169], ["O", 0.2514, 0.1143, 0.8758], ["O", 0.7964, 0.3367, 0.9], ["O", 0.5185, 0.271, 0.6107], ["O", 0.082, 0.3541, 0.6108], ["Si", 0.7616, 0.0672, 0.6353], ["Si", 0.2736, 0.5892, 0.654], ["Si", 0.3988, 0.7975, 0.6999], ["Ti", 0.1358, 0.252, 0.7589], ["O", 0.4576, 0.4799, 0.455], ["O", 0.773, 0.3972, 0.5558], ["O", 0.6917, 0.7184, 0.8322], ["Ti", 0.8976, 0.5027, 0.7434], ["O", 0.1359, 0.2152, 0.813], ["Ti", 0.5624, 0.1028, 0.8103], ["O", 0.6047, 0.4776, 0.8494], ["Ti", 0.1577, 0.4715, 0.9138], ["O", 0.6848, 0.9906, 0.8109], ["O", 0.7917, 0.6907, 0.6732], ["O", 0.4458, 0.5964, 0.5395], ["Ti", 0.2917, 0.6941, 0.8513], ["O", 0.7596, 0.667, 0.5282], ["O", 0.8783, 0.0012, 0.6571], ["O", 0.8754, 0.8846, 0.5246], ["O", 0.9517, 0.2733, 0.9598], ["O", 0.6641, 0.2623, 0.4581], ["Si", 0.8846, 0.3872, 0.9359], ["Ti", 0.2277, 0.1281, 0.6796], ["Ti", 0.5018, 0.192, 0.6613], ["O", 0.1395, 0.133, 0.4325], ["O", 0.1016, 0.9758, 0.5286], ["O", 0.4108, 0.048, 0.7918], ["O", 0.357, 0.3009, 0.8314], ["O", 0.9478, 0.0311, 0.4622], ["Ti", 0.3759, 0.4245, 0.793], ["O", 0.2541, 0.4497, 0.9603], ["O", 0.3298, 0.5662, 0.81], ["O", 0.9675, 0.5011, 0.6904], ["O", 0.0935, 0.7292, 0.5393], ["O", 0.01, 0.7991, 0.6685], ["Ti", 0.8181, 0.9508, 0.7794], ["O", 0.7541, 0.866, 0.738], ["O", 0.9259, 0.6646, 0.8511], ["O", 0.4669, 0.3357, 0.5254], ["O", 0.8235, 0.9839, 0.9582], ["Si", 0.2327, 0.2398, 0.8507], ["Ti", 0.1157, 0.3445, 0.555], ["O", 0.8673, 0.379, 0.4342], ["O", 0.3722, 0.8703, 0.4352], ["O", 0.5274, 0.4242, 0.7662], ["O", 0.0125, 0.5571, 0.4617], ["O", 0.6159, 0.5741, 0.5967], ["O", 0.2081, 0.0913, 0.7431], ["O", 0.2691, 0.9786, 0.954], ["O", 0.1236, 0.0129, 0.6601], ["O", 0.3479, 0.8825, 0.7375], ["Ti", 0.3949, 0.8979, 0.6047], ["O", 0.4555, 0.7954, 0.9601], ["O", 0.8874, 0.606, 0.6049], ["O", 0.2304, 0.4611, 0.5142], ["O", 0.8296, 0.8471, 0.8923], ["O", 0.7999, 0.2988, 0.8158], ["Ti", 0.5114, 0.2138, 0.4765], ["Ti", 0.1122, 0.593, 0.5055], ["O", 0.9946, 0.2183, 0.5413], ["O", 0.7778, 0.1108, 0.5347], ["O", 0.0369, 0.9608, 0.9125], ["Ti", 0.6996, 0.7205, 0.717], ["O", 0.6243, 0.6209, 0.9891], ["O", 0.7085, 0.6339, 0.8984], ["O", 0.5988, 0.1939, 0.7659], ["O", 0.2756, 0.8529, 0.8741], ["O", 0.0289, 0.4812, 0.5406], ["O", 0.7822, 0.7883, 0.4581], ["Si", 0.9136, 0.8968, 0.9298], ["O", 0.6401, 0.8807, 0.5177], ["O", 0.1468, 0.7275, 0.8195], ["O", 0.5337, 0.7409, 0.7087], ["O", 0.33, 0.1685, 0.6392], ["O", 0.227, 0.6845, 0.4663], ["O", 0.2175, 0.6053, 0.8903], ["O", 0.0133, 0.9005, 0.5968], ["Si", 0.4843, 0.635, 0.5856], ["O", 0.8691, 0.1123, 0.7649], ["O", 0.2713, 0.4464, 0.6698], ["Si", 0.6037, 0.3238, 0.7407], ["O", 0.9826, 0.6077, 0.7743], ["O", 0.532, 0.1338, 0.5264], ["Si", 0.7978, 0.7197, 0.869], ["O", 0.6263, 0.6269, 0.429], ["Si", 0.3477, 0.0289, 0.7476], ["O", 0.5006, 0.7831, 0.5874], ["Ti", 0.6309, 0.0101, 0.5514], ["O", 0.3972, 0.8875, 0.6599], ["Si", 0.8454, 0.2566, 0.7709], ["Ti", 0.9491, 0.032, 0.5167], ["O", 0.6435, 0.0984, 0.6639], ["Ti", 0.8366, 0.2465, 0.5624], ["O", 0.5469, 0.3153, 0.6952], ["Si", 0.1133, 0.8612, 0.5611], ["O", 0.7544, 0.5835, 0.7452], ["O", 0.9921, 0.4807, 0.9228], ["O", 0.3508, 0.251, 0.4553], ["O", 0.4, 0.1049, 0.7074], ["O", 0.1741, 0.3403, 0.8818], ["Ti", 0.2061, 0.9726, 0.9016], ["O", 0.7573, 0.3389, 0.7388], ["O", 0.1234, 0.1323, 0.9913], ["O", 0.7104, 0.9773, 0.599], ["O", 0.9716, 0.3356, 0.7604], ["O", 0.1265, 0.5921, 0.6417], ["O", 0.1229, 0.6288, 0.9889], ["Ti", 0.4238, 0.213, 0.5697], ["Si", 0.7643, 0.8009, 0.5072], ["Ti", 0.3962, 0.4733, 0.5065], ["O", 0.8147, 0.1942, 0.6145], ["O", 0.4644, 0.6771, 0.864], ["O", 0.7944, 0.453, 0.9682], ["Ti", 0.6924, 0.3354, 0.8568], ["O", 0.2655, 0.2568, 0.5615], ["O", 0.9357, 0.8452, 0.7984], ["O", 0.2492, 0.3641, 0.7586], ["O", 0.3043, 0.6854, 0.6904], ["O", 0.5176, 0.0637, 0.4515], ["Si", 0.6009, 0.6258, 0.8608], ["O", 0.9538, 0.7828, 0.9598], ["O", 0.6365, 0.1266, 0.9878], ["Si", 0.0065, 0.9306, 0.6457]]}, "structure_after_r2scan": {"lattice_angstrom": [[10.88, 0.0, 0.0], [0.0, 10.88, 0.0], [0.0, 0.0, 32.521]], "sites_fractional": [["Si", 0.0284, 0.0428, 0.4172], ["Si", 0.2566, 0.2215, 0.4167], ["Si", 0.9755, 0.4785, 0.4192], ["Si", 0.2728, 0.7594, 0.4233], ["Si", 0.4701, 0.9695, 0.4135], ["Si", 0.7603, 0.2848, 0.4176], ["Si", 0.5241, 0.5299, 0.4128], ["Si", 0.733, 0.7267, 0.4147], ["Si", 0.134, 0.3751, 0.3817], ["Si", 0.3729, 0.1118, 0.3703], ["Si", 0.1229, 0.8722, 0.3828], ["Si", 0.3737, 0.6317, 0.3754], ["Si", 0.6242, 0.381, 0.3732], ["Si", 0.8735, 0.1361, 0.3777], ["Si", 0.627, 0.8736, 0.3762], ["Si", 0.877, 0.6201, 0.3754], ["Si", 0.0047, 0.256, 0.3358], ["Si", 0.2402, 0.9898, 0.3335], ["Si", 0.0019, 0.7517, 0.3362], ["Si", 0.2496, 0.5001, 0.3358], ["Si", 0.5, 0.2481, 0.3338], ["Si", 0.7524, 0.0033, 0.3357], ["Si", 0.5014, 0.752, 0.3335], ["Si", 0.7513, 0.5018, 0.3323], ["Si", 0.125, 0.125, 0.2927], ["Si", 0.375, 0.375, 0.2927], ["Si", 0.125, 0.625, 0.2927], ["Si", 0.375, 0.875, 0.2927], ["Si", 0.625, 0.125, 0.2927], ["Si", 0.875, 0.375, 0.2927], ["Si", 0.625, 0.625, 0.2927], ["Si", 0.875, 0.875, 0.2927], ["Si", 0.0, 0.0, 0.2509], ["Si", 0.25, 0.25, 0.2509], ["Si", 0.0, 0.5, 0.2509], ["Si", 0.25, 0.75, 0.2509], ["Si", 0.5, 0.0, 0.2509], ["Si", 0.75, 0.25, 0.2509], ["Si", 0.5, 0.5, 0.2509], ["Si", 0.75, 0.75, 0.2509], ["Si", 0.125, 0.375, 0.2091], ["Si", 0.375, 0.125, 0.2091], ["Si", 0.125, 0.875, 0.2091], ["Si", 0.375, 0.625, 0.2091], ["Si", 0.625, 0.375, 0.2091], ["Si", 0.875, 0.125, 0.2091], ["Si", 0.625, 0.875, 0.2091], ["Si", 0.875, 0.625, 0.2091], ["Si", 0.0, 0.25, 0.1673], ["Si", 0.25, 0.0, 0.1673], ["Si", 0.0, 0.75, 0.1673], ["Si", 0.25, 0.5, 0.1673], ["Si", 0.5, 0.25, 0.1673], ["Si", 0.75, 0.0, 0.1673], ["Si", 0.5, 0.75, 0.1673], ["Si", 0.75, 0.5, 0.1673], ["Si", 0.125, 0.125, 0.1255], ["Si", 0.375, 0.375, 0.1255], ["Si", 0.125, 0.625, 0.1255], ["Si", 0.375, 0.875, 0.1255], ["Si", 0.625, 0.125, 0.1255], ["Si", 0.875, 0.375, 0.1255], ["Si", 0.625, 0.625, 0.1255], ["Si", 0.875, 0.875, 0.1255], ["Si", 0.0011, 0.9961, 0.0841], ["Si", 0.2521, 0.2507, 0.0833], ["Si", 0.9978, 0.4987, 0.0848], ["Si", 0.254, 0.7484, 0.0823], ["Si", 0.5065, 0.9937, 0.082], ["Si", 0.7529, 0.2478, 0.0845], ["Si", 0.4934, 0.5012, 0.0836], ["Si", 0.75, 0.7546, 0.0837], ["Si", 0.1208, 0.3747, 0.0432], ["Si", 0.3717, 0.1172, 0.0409], ["Si", 0.1252, 0.8734, 0.0411], ["Si", 0.3788, 0.6264, 0.0384], ["Si", 0.6277, 0.3796, 0.0443], ["Si", 0.8767, 0.1218, 0.0434], ["Si", 0.6294, 0.87, 0.0375], ["Si", 0.8752, 0.627, 0.0441], ["Si", 0.0174, 0.2274, 0.003], ["Si", 0.2232, 0.0194, 0.9988], ["Si", 0.018, 0.7264, 0.0016], ["Si", 0.2224, 0.5193, 0.0026], ["Si", 0.543, 0.2098, 0.0126], ["Si", 0.7456, 0.0161, 0.9987], ["Si", 0.5217, 0.7296, 0.994], ["Si", 0.7304, 0.5253, 0.0037], ["Ti", 0.7869, 0.5555, 0.5702], ["Ti", 0.9761, 0.6445, 0.6516], ["Si", 0.0176, 0.7065, 0.8087], ["O", 0.6072, 0.1952, 0.8485], ["Ti", 0.1288, 0.4014, 0.6601], ["O", 0.2682, 0.8597, 0.576], ["O", 0.4881, 0.0278, 0.5867], ["O", 0.1432, 0.254, 0.6919], ["O", 0.3992, 0.5922, 0.6187], ["O", 0.2591, 0.0944, 0.8739], ["O", 0.7978, 0.3269, 0.8998], ["O", 0.5446, 0.2605, 0.6075], ["O", 0.1007, 0.349, 0.6095], ["Si", 0.7821, 0.0586, 0.632], ["Si", 0.2999, 0.5765, 0.6552], ["Si", 0.4179, 0.7895, 0.6977], ["Ti", 0.1566, 0.243, 0.7577], ["O", 0.4666, 0.4754, 0.4552], ["O", 0.7888, 0.3952, 0.5539], ["O", 0.6965, 0.7099, 0.8313], ["Ti", 0.9123, 0.498, 0.7399], ["O", 0.1496, 0.2025, 0.8113], ["Ti", 0.59, 0.0903, 0.8057], ["O", 0.6119, 0.4679, 0.8467], ["Ti", 0.1578, 0.4538, 0.9133], ["O", 0.7131, 0.9781, 0.808], ["O", 0.8196, 0.6892, 0.6701], ["O", 0.4699, 0.5842, 0.5413], ["Ti", 0.3014, 0.6793, 0.8518], ["O", 0.7741, 0.6634, 0.5281], ["O", 0.8998, 0.993, 0.6535], ["O", 0.886, 0.8812, 0.5238], ["O", 0.9523, 0.2715, 0.9602], ["O", 0.6692, 0.2556, 0.4569], ["Si", 0.8849, 0.3829, 0.9358], ["Ti", 0.2494, 0.1244, 0.6765], ["Ti", 0.5263, 0.1853, 0.6579], ["O", 0.1429, 0.1316, 0.4321], ["O", 0.115, 0.9671, 0.5236], ["O", 0.4348, 0.0453, 0.7879], ["O", 0.3617, 0.295, 0.8354], ["O", 0.9517, 0.0274, 0.4606], ["Ti", 0.3969, 0.4108, 0.7957], ["O", 0.2507, 0.4424, 0.9602], ["O", 0.3509, 0.5558, 0.8077], ["O", 0.9865, 0.4949, 0.6877], ["O", 0.1052, 0.7209, 0.5372], ["O", 0.0387, 0.795, 0.6654], ["Ti", 0.845, 0.9476, 0.7756], ["O", 0.7819, 0.8628, 0.7339], ["O", 0.933, 0.66, 0.8475], ["O", 0.4823, 0.3258, 0.5249], ["O", 0.8221, 0.9792, 0.9569], ["Si", 0.2384, 0.2248, 0.8517], ["Ti", 0.1298, 0.3383, 0.5527], ["O", 0.8709, 0.3769, 0.4336], ["O", 0.3752, 0.868, 0.4338], ["O", 0.5459, 0.4002, 0.7663], ["O", 0.0209, 0.5511, 0.4603], ["O", 0.6431, 0.5699, 0.5987], ["O", 0.2306, 0.0841, 0.7399], ["O", 0.2696, 0.9705, 0.9548], ["O", 0.1448, 0.0121, 0.6555], ["O", 0.371, 0.875, 0.7356], ["Ti", 0.4111, 0.8878, 0.6019], ["O", 0.4695, 0.7923, 0.9553], ["O", 0.9165, 0.5991, 0.6026], ["O", 0.2466, 0.4594, 0.5134], ["O", 0.8348, 0.8383, 0.8913], ["O", 0.8203, 0.2968, 0.8143], ["Ti", 0.5161, 0.2056, 0.4743], ["Ti", 0.1277, 0.5887, 0.5016], ["O", 0.0073, 0.2102, 0.5398], ["O", 0.7855, 0.1109, 0.5317], ["O", 0.0387, 0.953, 0.9124], ["Ti", 0.7233, 0.7187, 0.7127], ["O", 0.6264, 0.6186, 0.9874], ["O", 0.7213, 0.6198, 0.8964], ["O", 0.6304, 0.1748, 0.76], ["O", 0.2727, 0.8309, 0.8773], ["O", 0.0429, 0.4696, 0.538], ["O", 0.7935, 0.7814, 0.4569], ["Si", 0.9139, 0.8904, 0.9299], ["O", 0.651, 0.8751, 0.5157], ["O", 0.1608, 0.7112, 0.8174], ["O", 0.5587, 0.7447, 0.7029], ["O", 0.351, 0.1705, 0.6364], ["O", 0.2319, 0.6824, 0.4641], ["O", 0.2261, 0.578, 0.8862], ["O", 0.0352, 0.8954, 0.5933], ["Si", 0.5097, 0.6262, 0.5868], ["O", 0.8966, 0.1112, 0.763], ["O", 0.2931, 0.4328, 0.6692], ["Si", 0.6262, 0.3106, 0.7384], ["O", 0.9942, 0.6045, 0.7709], ["O", 0.5319, 0.1186, 0.5247], ["Si", 0.8055, 0.7117, 0.8673], ["O", 0.6287, 0.627, 0.4289], ["Si", 0.3699, 0.0223, 0.7441], ["O", 0.5218, 0.7749, 0.5871], ["Ti", 0.6445, 0.0061, 0.5488], ["O", 0.3993, 0.8744, 0.657], ["Si", 0.8696, 0.2548, 0.7699], ["Ti", 0.9619, 0.0268, 0.5146], ["O", 0.6659, 0.089, 0.6616], ["Ti", 0.8494, 0.2425, 0.5596], ["O", 0.5734, 0.3081, 0.6921], ["Si", 0.1308, 0.8549, 0.5566], ["O", 0.7675, 0.5787, 0.7408], ["O", 0.9918, 0.4737, 0.9197], ["O", 0.3568, 0.2471, 0.4538], ["O", 0.4221, 0.0947, 0.7032], ["O", 0.1696, 0.3161, 0.8836], ["Ti", 0.2084, 0.9587, 0.9028], ["O", 0.7794, 0.3352, 0.7375], ["O", 0.1236, 0.129, 0.9894], ["O", 0.7293, 0.9712, 0.5956], ["O", 0.9938, 0.3357, 0.7586], ["O", 0.1538, 0.5848, 0.642], ["O", 0.1219, 0.625, 0.9879], ["Ti", 0.437, 0.203, 0.5687], ["Si", 0.7764, 0.7962, 0.5058], ["Ti", 0.4134, 0.4658, 0.5073], ["O", 0.8337, 0.1869, 0.6115], ["O", 0.4731, 0.6638, 0.8655], ["O", 0.7942, 0.4533, 0.9664], ["Ti", 0.7058, 0.3288, 0.8542], ["O", 0.2796, 0.2474, 0.5588], ["O", 0.959, 0.8413, 0.7957], ["O", 0.2741, 0.3489, 0.759], ["O", 0.331, 0.6689, 0.6926], ["O", 0.5242, 0.0567, 0.4498], ["Si", 0.6101, 0.615, 0.8604], ["O", 0.9527, 0.7768, 0.9598], ["O", 0.6384, 0.124, 0.9871], ["Si", 0.0294, 0.9259, 0.6421]]}, "definitions": "The barrier for holes is the channel's valence edge less the insulator's, and that for electrons is the insulator's conduction edge less the channel's. By our own rule, the glass's valence edge passes over one filled level for every 20 anions, which in oxides usually puts it 0.2 to 0.7 eV under the highest, and with nitrogen can put it further. Its conduction edge passes over up to as many empty levels that are spread over fewer than ten atoms.", "run_times": ["r²SCAN and HSE06 on the channel's crystal in our DFT code (8 atoms): 26 s on 16 vCPUs (Intel Xeon).", "melt, quench and vibrations of the glass with PET-MAD, 6 runs (105 atoms): 3,016 to 3,149 s each on 4 vCPUs (AMD EPYC).", "r²SCAN relaxation of the glass in our DFT code, 6 runs (105 atoms): 225 to 812 s each on 16 vCPUs (AMD EPYC, Intel Xeon).", "levels of the glass in our DFT code, once with HSE06 and twice with dielectric-dependent PBE0, 6 runs (105 atoms): 251 to 456 s each on 16 vCPUs (AMD EPYC, Intel Xeon).", "melt and quench of the insulator on the channel with PET-MAD, 10 runs (224 atoms): 830 to 1,392 s each on 16 vCPUs (AMD EPYC, Intel Xeon).", "r²SCAN relaxation of the stack in our DFT code, 10 runs (224 atoms): 126 to 405 s each on 16 vCPUs (Intel Xeon)."]}